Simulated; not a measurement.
{"film": "amorphous In–Ga–Zn oxide (In:Ga:Zn = 1:1:2)", "defect": "one added H", "method": "Plane-wave PAW DFT in VASP 6.6.1, with the potentials In_d, Ga_d_GW, Zn, O and H, at 450 eV, in a periodic amorphous cell of about 72 metal atoms, made self-consistent at the one k-point (¼, ¼, ¼). Each run begins with a rough one in PBEsol, which in a charged cell gives a BRMIX warning, as it starts from neutral atoms. Every run is a single point at a structure that r²SCAN relaxed in our DFT code, in a cell that a learned potential had quenched. A defect's structure is a minimum from a search about one site. It needn't be the lowest there, nor its charge the stable one. The cell has one defect for about 100 O, and a uniform background cancels any charge. Its O are matched to the perfect film's by the least movement, which also names any vacant site, and a distance from the defect is from the nearest of that site and its H. r²SCAN and LAK are meta-GGAs, and HSE06 is a screened hybrid. A shift is a core electron's binding energy, as XPS sees it, less its element's mean in the perfect cell. An initial-state shift has no hole, and is that of the depth of r²SCAN's 1s level, for the metals too. A shift with the hole comes from the cost in total energy of taking an electron from one atom's O 1s, In 3d, Ga 2p or Zn 2p shell and out of the cell, while the valence electrons relax, without spin, and the atoms and the other core electrons are held. That cost less the 1s level's depth is set against its mean over eight O, or two atoms of that metal, drawn at random from the perfect cell, and the difference is added to the initial-state shift. A defect's cell is aligned with the perfect one on the levels of the half of the atoms that lie furthest from the defect. The atoms described are any hydroxyl's O, the nearest metal to any H on metal and, where electrons are trapped, the nearby metal or pair of metals whose spheres gain most s electrons in r²SCAN. Beside an H, those must also match the metals that hold the electrons in our DFT code. If that leaves no O or no metal, the most changed one is added, which is that within 4 Å whose 1s level the defect moves most, up or down. In, Ga and Zn count as bonded to O within 2.65, 2.35 and 2.5 Å, and to H within 2.45, 2.2 and 2.25, and H to O within 1.3.", "film's_making": "The film is modelled by 8 cubic, periodic and stoichiometric cells of 162 atoms, with no surface and no hydrogen of their own. A learned potential cooled each from a melt, at 30 K/ps from 1,900 to 700 K, at no pressure. Most compositions were cooled more slowly, but those like this one then tend to crystallise. r²SCAN relaxed the cells to zero pressure, though a cube keeps a shear stress of about 1 GPa, and aged them: it put a vacancy (neutral, and +2) or a proton at each O, or a hydride beside each metal atom, relaxed, undid that and relaxed again, and kept any form that was over 0.04 eV lower with no O–O or metal–metal bond. A wider search can still find lower ones. A sputtered or ALD film isn't made so, and its structure may differ.", "known_errors": "An initial-state shift can have the wrong sign beside a defect: in our first 450 or so defects, r²SCAN's hole added 0.4 to 1.0 eV at a hydroxyl, and took 0.3 to 1.0 eV from a metal with trapped electrons, 0.2 ± 0.1 from a hydride's metal and 0.1 ± 0.2 from an O beside a vacancy. Beside a charged defect that was alone, with no free carriers, the shifts would be roughly 0.2 eV higher for each positive charge and lower for each negative one, which can be 100% of them, and that isn't added. The few drawn atoms leave the zero of the shifts with a hole unsure by about 0.04 eV, or 8% of a shift of 0.5 eV. In five defects' cells, a cutoff of 600 eV or four k-points moved r²SCAN's shifts by at most 0.01 eV, or 2% of their mean size. Between gases, such shifts were within about 5% of those of PySCF with all electrons, though each metal had only two or three gases. No larger cell was tried, and no second code has repeated a film.", "lab_check": "Against hydroxyls' measured O 1s shifts in eight crystalline hydroxides and oxyhydroxides, r²SCAN's were 14% (0.16 eV) off on average, mostly too small, which passes our bar of 25%. LAK's and HSE06's were 12% off. In amorphous InGaZnO₄, ZnGa₂O₄ and ZnAl₂O₄, seven separations of O 1s from a metal's line, less the same in that metal's own oxide, were 92% (0.23 eV) off in r²SCAN, which misses that bar, though the sources themselves scatter by 0.1 to 0.3 eV. The shifts of metal–metal bonds in GaSe and InSe had the right sign and were 33% too small, but are too few for a test. No shift at a vacancy or a hydride was checked.", "series": "XPS shifts: added H atoms in amorphous In–Ga–Zn oxide (In:Ga:Zn = 1:1:2)", "cell": {"name": "cell 5, site 79", "atoms_with_no_defect": "In18 Ga18 Zn36 O90", "side_Å": 12.83, "film's_density_g/cm³": 5.67}, "charge": "+1", "hydrogen_is": "a hydroxyl", "atoms_within_4_Å_of_the_defect_or_described_below,_by_their_numbers_in_this_cell,_xyz_in_Å": "H 162: 0.00 0.00 0.00; O 131: 0.48 -0.51 -0.69; O 156: -0.92 0.72 1.70; In 17: 1.38 -1.90 0.73; Zn 48: -0.96 -1.12 -1.98; Zn 44: 1.49 1.00 -1.76; O 75: -0.63 -2.21 1.24; O 79: 1.68 0.05 2.17; Ga 31: -1.20 -0.97 2.47; O 112: -0.24 0.77 -2.89; O 93: 2.30 1.91 -0.30; In 14: -2.14 2.23 0.97; O 110: -2.26 2.05 -1.22; O 109: -2.82 -0.83 -1.50; Zn 69: 0.37 1.50 2.91; Ga 30: 2.57 1.53 1.44; O 155: 3.49 -1.42 0.45; Ga 27: -3.62 0.79 -1.13; Ga 26: -1.51 2.19 -2.89", "atoms": [{"line": "O 1s of atom 131", "is": "a hydroxyl's O", "neighbours_(and_how_many_O_each_metal_has)": "Zn at 2.03 Å (4 O), Zn at 2.11 Å (5 O), In at 2.18 Å (6 O); H at 0.983 Å", "from_the_defect_Å": 0.98, "in_the_perfect_film": "Zn at 1.89 Å (4 O), Zn at 1.91 Å (4 O), In at 2.03 Å (6 O)", "moved_from_there_Å": 0.68, "initial-state_shift_in_r²SCAN_eV": 1.27, "of_which_the_change_from_the_perfect_film_eV": 1.81, "shift_with_the_hole_eV": {"r²SCAN": 1.87, "LAK": 2.0, "HSE06": 1.92}}, {"line": "Zn 2p of atom 48", "is": "the most changed metal within 4 Å", "neighbours": "O at 1.89, 1.94, 2.03 and 2.22 Å; nearest metal Ga at 3.22 Å", "from_the_defect_Å": 2.47, "in_the_perfect_film": "O at 1.89, 1.93, 1.95 and 2.44 Å; nearest metal Zn at 3.11 Å", "moved_from_there_Å": 0.23, "initial-state_shift_in_r²SCAN_eV": 0.48, "of_which_the_change_from_the_perfect_film_eV": 0.4, "shift_with_the_hole_eV": {"r²SCAN": 0.59, "LAK": 0.59, "HSE06": 0.63}}], "other_atoms_within_4_Å": {"columns": "the atom (and its neighbours), its distance from the defect in Å, its initial-state shift in r²SCAN, and the change in that from the perfect film, in eV", "rows": ["O 156 (InGaZn, was InGaZn2) 2.06 0.21 -0.10", "In 17 (6 O) 2.46 0.30 0.39", "Zn 44 (5 O, was 4 O) 2.51 0.35 0.39", "O 75 (InGaZn) 2.62 -0.10 -0.03", "O 79 (In2GaZn) 2.74 0.13 -0.13", "Ga 31 (4 O) 2.91 -0.11 -0.01", "O 112 (Ga2Zn2) 3.00 1.12 0.41", "O 93 (GaZn2) 3.00 -0.41 -0.11", "In 14 (5 O) 3.24 0.14 -0.16", "O 110 (InGa2) 3.29 0.46 -0.01", "O 109 (Ga2Zn) 3.30 0.45 0.04", "Zn 69 (4 O) 3.30 0.50 0.11", "Ga 30 (4 O) 3.32 -0.16 -0.09", "O 155 (In2Zn2) 3.79 -0.06 0.14", "Ga 27 (4 O) 3.88 0.08 0.04", "Ga 26 (4 O) 3.93 0.38 0.09"]}, "initial-state_shifts_in_r²SCAN_of_the_cell's_89_O_other_than_a_hydroxyl's": {"mean_change_from_the_perfect_film_of_the_8_within_4_Å_eV": 0.03, "greatest_eV": {"here": 1.12, "at_the_same_sites_in_the_perfect_film": 0.72}, "number_over_+0.8_eV": {"here": 2, "at_the_same_sites_in_the_perfect_film": 0}}, "rough_addition_to_the_shifts_beside_the_defect_if_it_were_alone,_with_no_background_or_free_carriers,_as_a_point_charge_in_the_film's_calculated_static_permittivity_eV": 0.23, "mean_seconds_for_one_hole_on_16_vCPUs,_with_the_last_two_starting_from_r²SCAN's_orbitals": {"the start in PBEsol": 250, "r²SCAN": 426, "LAK": 460, "HSE06": 2630}, "run_times": ["r²SCAN ground state, with core levels and field gradients, in VASP, 2 runs (162 to 163 atoms): 471 to 559 s each on 16 vCPUs (AMD EPYC).", "single points with a core hole in r²SCAN, then LAK, then HSE06, in VASP, 2 runs (163 atoms): 3,586 to 3,950 s each on 16 vCPUs (AMD EPYC).", "LAK ground state, with core levels and field gradients, in VASP (163 atoms): 706 s on 16 vCPUs (AMD EPYC).", "HSE06 ground state, with core levels and field gradients, in VASP (163 atoms): 2,938 s on 16 vCPUs (AMD EPYC)."]}